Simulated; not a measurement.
{"step": "NH3* + I* → NH2* + HI*", "face": "Cu(111)", "about": "Part of a network of reactions for the thermal atomic layer deposition of Cu on itself. The slab was cut from the crystal at rev-vdW-DF2's lattice (a = 3.608 Å), and is 6.2 Å thick, with its lowest 50% of atoms held. In rev-vdW-DF2's tests of this slab with Cl, CO and an adatom, a finer k-mesh than the energies' moved an energy of adsorption by up to 0.02 eV (1.4%), a wider cell (where the site was the same) by 0.03 eV (2.2%), and more held layers by 0.04 eV (3.0%), where the percentages are of those energies' mean size.", "method": "Plane-wave PAW DFT in our DFT code. rev-vdW-DF2 made the structures and vibrations, from starts that learned potentials proposed, and r²SCAN+rVV10, optB88-vdW and RPBE are single points on those structures. optB88-vdW is close kin to rev-vdW-DF2, so their agreement shows little, and RPBE has no dispersion, so it binds large fragments too weakly. A star marks what is adsorbed. Each fragment is alone in its cell on a clean face, where a film that grows is crowded and rough. Energies are electronic, with no zero-point energy unless they say so. The slab is Cu64, with its lowest 32 atoms held, in a cell of 0.90 nm² by 22.5 Å, with a dipole correction. Its k-mesh is 2×2 shifted for structures and 4×4 shifted for energies, which are extrapolated from a Gaussian smearing of 0.2 eV. Each energy had a search for lower electronic states. rev-vdW-DF2's also tested for a magnet, and the other methods have spin only where it found one. Wavenumbers are with the slab held still, so by the reduced mass the stretch of a bond to one of its atoms is too low, by up to about half where that atom is much the lighter. Reactants and products are each at their lowest found, and apart, from runs that aren't among those timed here. Atoms count as bonded within 1.22 times the sum of their covalent radii plus 0.1 Å, and hollows of different stacking aren't told apart.", "search": "The learned potential PET-MAD began 18 scans and 40 guesses with the bonds half made, and refined the lowest, which it also tried at 24 other places. Another learned potential climbed from 32 copies of the lowest tops. DFT tried 1 of the lowest paths, and a lower one may exist. Moves between sites and conformers are taken to be faster than the step. One calculator jumped between all these structures, which is the likely cause of any warning on its trajectory's energy.", "known_errors": ["Against 15 barriers of small molecules on Ru, Rh, Ir and NiAl, derived from measurements (three are those of functionals that match molecular beams, one of them RPBE), the mean absolute error was 0.41 eV (46% of the mean size) in rev-vdW-DF2, 0.50 (55%) in r²SCAN+rVV10, 0.35 (39%) in optB88-vdW and 0.16 (18%) in RPBE. On average rev-vdW-DF2 put the 7 from the gas 0.56 eV (77%) too low, the 5 splittings on the surface 0.29 eV (31%) too low and the 3 recombinations 0.28 eV (22%) too high. In rev-vdW-DF2, 29 differences between them of over 0.2 eV (0.87 on average) were 58% off, and 86% had the right sign. So rev-vdW-DF2 missed our pass mark (0.2 eV and 25%, with differences under 50% off and 85% right in sign). RPBE met it. Trends between faces are barely tested. No measured case had a halogen, a precursor or a large ligand, or was on Mo or a silicide.", "A random 162 steps were searched again on PET-MAD alone, about three times as hard and from another seed. In rev-vdW-DF2 its top was over 0.1 eV lower (about 14% of a typical barrier) in 24, and that much higher in 11. Only 10 of the lower ones were converged saddles that lead to the products, and those were at most 0.5 eV lower.", "As a test of the program alone, VASP made r²SCAN+rVV10 single points on the same structures for 1099 steps of smaller fragments without spin. Its barriers differed from our DFT code's by a mean 0.004 eV (0.6% of their mean size), and by at most 0.03."], "outcome": "On the lowest proposed path DFT couldn't converge this step's saddle, so the barrier is only an estimate, which may be too high or too low. The top is no stationary point: DFT relaxed it with its reacting coordinates held where PET-MAD's path was highest, and with springs on any other bond within the adsorbate that was about to part. ", "reaction_energy_eV": {"rev-vdW-DF2": 2.14, "r²SCAN+rVV10": 2.29, "optB88-vdW": 2.11, "RPBE": 2.15, "range": "0.18 eV, 8% of their mean size (0.18 eV without RPBE)", "signs": "agree"}, "in_rev-vdW-DF2": {"apart": {"NH3*": "N to 1 Cu", "I*": "I to 3 Cu", "HI*": "I to 1 Cu", "NH2*": "N to 2 Cu"}, "at_the_top": {"bonds_to_the_slab_Å": {"N1–Cu(s)": [1.98, 1.98], "I5–Cu(s)": [2.83]}, "own_bonds_Å": {"N1–H2": 1.02, "N1–H3": 1.02, "H4–I5": 1.63}, "bader_charge_e": -0.34, "bader_charges_e": {"N1": -1.11, "H2": 0.34, "H3": 0.35, "H4": -0.05, "I5": 0.14}, "work_function_eV": {"clean": 5.02, "with_it": 4.15}, "d_band_centre_of_the_bonded_atoms_when_clean_eV": -2.44, "largest_move_of_a_slab_atom_Å": 0.15, "wavenumbers_cm-1": "146i 19i 18 44 131 135 296 425 550 572 602 1498 2160 3350 3438", "structure_Å": "N1 0.00 0.00 1.64; H2 -0.73 -0.38 2.24; H3 0.72 0.40 2.24; H4 0.41 -3.41 3.23; I5 1.99 -3.49 2.87; Cu(s) 0.62 -1.11 0.12; Cu(s) -0.65 1.14 0.15; Cu(s) 1.92 -3.31 0.05"}}, "run_times": ["a search for a fragment's poses with the learned potential PET-MAD (68 atoms): 130 s on 16 vCPUs (Intel Xeon).", "a search for a step's saddles with the learned potential PET-MAD (69 atoms): 2,238 s on 16 vCPUs (Intel Xeon).", "rev-vdW-DF2 search for a saddle and its ends in our DFT code, with the learned potential PET-MAD choosing the steps, 2 runs (69 atoms): 113 to 1,668 s each on 16 vCPUs (AMD EPYC, Intel Xeon).", "rev-vdW-DF2 relaxation of a slab in our DFT code (64 atoms): 33 s on 16 vCPUs (AMD EPYC).", "rev-vdW-DF2 single point on a slab in our DFT code, with a search for lower electronic states, 3 runs (64 to 69 atoms): 61 to 597 s each on 16 vCPUs (AMD EPYC, Intel Xeon).", "r²SCAN+rVV10 single point on a slab in our DFT code, with a search for lower electronic states, 2 runs (64 to 69 atoms): 156 to 345 s each on 16 vCPUs (AMD EPYC, Intel Xeon).", "optB88-vdW single point on a slab in our DFT code, with a search for lower electronic states, 2 runs (64 to 69 atoms): 51 to 75 s each on 16 vCPUs (AMD EPYC).", "RPBE single point on a slab in our DFT code, with a search for lower electronic states, 2 runs (64 to 69 atoms): 42 to 71 s each on 16 vCPUs (AMD EPYC, Intel Xeon).", "searches for saddles and their ends with a learned potential, and not DFT (69 atoms): 19 s on one shared H100.", "rev-vdW-DF2 force constants of an adsorbate by finite differences in our DFT code (69 atoms): 397 s on 16 vCPUs (AMD EPYC)."]}